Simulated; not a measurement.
{"formula": "FePd3Cu2", "space_group": "P4/mmm", "property": "plasma frequency and Fermi velocity", "method": {"name": "r²SCAN", "program": "The DFT code and BoltzTraP2 26.3.1", "known_error": "In our tests on 28 metals, its plasma frequencies missed the measured ones by 13% in the median and were mostly too high, most of all in the magnets Fe and FeSn, at 1.7 and 2.6 times the measured."}, "notes": ["BoltzTraP2 interpolated the bands from 234 irreducible k-points. The sums over the Fermi surface are at 300 K, without spin–orbit coupling. The plasma frequency is Drude's, unscreened. All electrons are taken to have one mean free path λ, which isn't calculated. Correlations that make electrons heavier are left out.", "These are the figures of the magnetic order that is given, and can change much with that order.", "The remaining notes are on the crystal's structure and ground state.", "r²SCAN puts the magnetic metals Cr, Fe and Co too low in energy beside many of their compounds, so one that has been made can seem unstable, most of all where that element is among its competing phases.", "r²SCAN can give a metal moments that are too large, or that the real one lacks, and can choose the wrong order."], "caution": "The crystal's structure or ground state is in some doubt; see the notes after the results.", "values": {"plasma_frequency_eV": 4.97, "rms_fermi_velocity_1e5_m_per_s": 5.5, "resistivity_times_mean_free_path_1e-16_ohm_m2": 14.2, "lowest_plasma_frequency_eV": 4.94, "highest_plasma_frequency_eV": 5.03, "resistivity_times_mean_free_path_along_best_axis_1e-16_ohm_m2": 13.3, "resistivity_times_mean_free_path_along_worst_axis_1e-16_ohm_m2": 16.3, "spin_polarisation_of_current_percent": 59}, "structure": {"cell": {"a": 3.042, "c": 8.718}, "sites": [["Fe", "1a", 0, 0, 0], ["Pd", "1d", 0.5, 0.5, 0.5], ["Pd", "2h", 0.5, 0.5, 0.1666], ["Cu", "2g", 0, 0, 0.3362]], "relaxed_in": "r²SCAN", "starting_structure": "a calculated one from the Alexandria database"}, "ground_state": {"method": "r²SCAN", "program": "dft", "energy_above_hull_meV_per_atom": 9, "magnetic_order": "ferromagnetic"}, "notes_on_the_results": {"notes": ["The plasma frequency is 4.94 eV in the ab plane and 5.03 along c, with a root mean square of 4.97.", "The resistivity times λ is 13.3 × 10⁻¹⁶ Ω m² in the ab plane and 16.3 along c, with a harmonic mean of 14.2.", "The mean plasma frequency is 4.44 eV for the majority spin and 2.24 eV for the minority spin, which add in squares. In these sums the two spins have 0.10 and 0.32 states per eV and atom, with root-mean-square velocities of 10.3 and 2.82 × 10⁵ m/s. With one relaxation time, the current's spin polarisation is 59%, in favour of the majority spin.", "The remaining notes are on the crystal's structure and ground state.", "The crystal's relaxation moved far from the starting structure."]}, "run_times": {"this_property": ["r²SCAN single point with band energies (6 atoms, 1,024 k-points, bands at 105 k-points, spin-polarised): 28 s on 4 vCPUs (AMD EPYC).", "r²SCAN single point with band energies, 2 runs (6 atoms, 1,024 k-points, spin-polarised): 12 s (bands at 234 k-points) and 16 s (bands at 320 k-points) on 16 vCPUs (AMD EPYC).", "BoltzTraP2, band interpolation and Boltzmann transport, 2 runs (6 atoms): 18 s (9 bands, 234 irreducible k-points) and 19 s (8 bands, 105 irreducible k-points) on 4 vCPUs (AMD EPYC).", "Together these used 12 vCPU-minutes."]}}